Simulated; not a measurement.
{"formula": "Sr3Ni2As4", "space_group": "C2/m", "property": "electric field gradients and quadrupole couplings", "method": {"name": "r²SCAN", "program": "our DFT code", "known_error": "In our tests on 74 crystals, 83 quadrupole couplings of various elements lay typically 10% from the measured ones, and within 25% four times in five, though small ones can be far off."}, "notes": ["The gradients are for atoms at rest. Vzz is the tensor's principal value of largest size. A coupling is the size of eQVzz/h, for the isotope's tabulated quadrupole moment Q (Stone, IAEA, INDC(NDS)-0833, 2021). A site's number counts its element's sites in the structure's order.", "The gradient at Ni is less sure than the known error says. In our repeats of gradients over 0.3 × 10²¹ V/m² that passed our other checks, our DFT code's and VASP's sizes differed by over a quarter at 17 of 48 sites of Ni and 12 of 44 of Ir, against 4% of all others."], "caution": "Some of these results are doubtful; see the notes after them.", "values": {"sites": {"Sr1": {"Vzz_1e21_V_per_m2": -4.25, "asymmetry": 0.77, "isotope": "87Sr", "quadrupole_coupling_size_MHz": 31.3, "highest_NQR_line_MHz": 4.96}, "Sr2": {"Vzz_1e21_V_per_m2": -2.68, "asymmetry": 0.16, "isotope": "87Sr", "quadrupole_coupling_size_MHz": 19.8, "highest_NQR_line_MHz": 3.29}, "Ni": {"Vzz_1e21_V_per_m2": 3.07, "asymmetry": 0.03, "isotope": "61Ni", "quadrupole_coupling_size_MHz": 12.0, "highest_NQR_line_MHz": 6.02}, "As1": {"Vzz_1e21_V_per_m2": 23.1, "asymmetry": 0.03, "Vzz_axis": "at 66° to its shortest bond (to Ni)", "isotope": "75As", "quadrupole_coupling_size_MHz": 173, "highest_NQR_line_MHz": 86.7}, "As2": {"Vzz_1e21_V_per_m2": 23.6, "asymmetry": 0.73, "Vzz_axis": "along b", "isotope": "75As", "quadrupole_coupling_size_MHz": 178, "highest_NQR_line_MHz": 96.4}}}, "structure": {"cell": {"a": 11.473, "b": 4.236, "c": 8.394, "beta": 95.92}, "sites": [["Sr", "2a", 0, 0, 0], ["Sr", "4i", 0.3418, 0, 0.3372], ["Ni", "4i", 0.3913, 0, 0.716], ["As", "4i", 0.0668, 0, 0.3753], ["As", "4i", 0.2847, 0, 0.927]], "relaxed_in": "r²SCAN", "starting_structure": "a calculated one from the Alexandria database"}, "ground_state": {"method": "r²SCAN", "program": "our DFT code", "energy_above_hull_meV_per_atom": 64, "magnetic_order": "none"}, "notes_on_the_results": {"notes": ["By Löwdin's projections, As1's p orbital along the axis of Vzz holds 1.05 electrons, and the two across it 1.40 each on average; As2's p orbital along the axis of Vzz holds 0.97 electrons, and the two across it 1.32 each on average. These counts move charge from anions to cations, so they compare only between sites with like neighbours, and to about 0.03 electron. In our tests such counts followed large changes of a gradient, but not always those of about 10%.", "At Sr1, Sr2 and Ni, a coarser mesh of k-points may change the gradient by up to a quarter, or by 0.04 × 10²¹ V/m² where it is small."]}, "run_times": {"this_property": ["Our DFT code, r²SCAN single point with electric field gradients, 2 runs (9 atoms): 25 s (960 k-points) and 47 s (1,920 k-points) on 16 vCPUs (AMD EPYC).", "Our DFT code, r²SCAN single point (9 atoms, 450 k-points): 18 s on 16 vCPUs (AMD EPYC).", "Together these used 24 vCPU-minutes."]}}